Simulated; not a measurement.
{"formula": "Hf4NbRh3", "space_group": "Pmmm", "property": "optical response and colour of a metal", "method": {"name": "r²SCAN", "program": "dft", "known_error": "In our tests on 21 metals, its reflectance near 633 nm missed the measured one by 4 percentage points in the median, but by 19 to 28 in copper, TiN and AuAl₂, and in an earlier test by 38 in VN."}, "notes": ["The spectrum is that of independent particles, without local fields or spin–orbit coupling. The free electrons' damping isn't calculated, but taken as 0.1 eV. The transitions between bands are smeared by 0.1 eV, and their lifetimes, which would smooth peaks and dips, are left out.", "A reflectance is a flat surface's at normal incidence, and the colour is that of its mirror reflection in daylight. They and ε are means over polarisations. The film is free-standing and has that mean ε, and the sunlight is AM1.5G. The sphere is far smaller than the wavelength, and a value for a range is a mean over photon energy.", "The lowest plasmon is taken as the first energy at which ε₁ rises through zero with an ε₂ under 2, or under 5 if that zero is sharp. The strongest peak of energy loss can lie far higher. Over 8 eV ε₁ often grazes zero, so the plasmon can be many eV wide, and another zero could have counted. Its energy hasn't been tested against measurement."], "structure": {"cell": {"a": 3.338, "b": 4.57, "c": 9.283}, "sites": [["Hf", "1a", 0, 0, 0], ["Hf", "1c", 0, 0, 0.5], ["Hf", "2r", 0, 0.5, 0.2559], ["Nb", "1f", 0.5, 0.5, 0], ["Rh", "1h", 0.5, 0.5, 0.5], ["Rh", "2s", 0.5, 0, 0.2622]], "relaxed_in": "r²SCAN", "starting_structure": "a calculated one from the Alexandria database"}, "values": {"unscreened_plasma_energy_of_free_electrons_eV": 4.36, "least_unscreened_plasma_energy_over_polarisations_eV": 3.07, "polarisation_of_plasmon_and_onset": "along a", "lowest_plasmon_eV": 12.43, "interband_onset_eV": null, "reflectance_percent": {"450 nm": 50, "550 nm": 56, "633 nm": 60, "650 nm": 61}, "permittivity_at_633_nm": {"ε1": -5.0, "ε2": 20}, "interband_ε2": {"0.5 eV": 74, "0.75 eV": 54, "1 eV": 48, "1.25 eV": 35, "1.5 eV": 28, "2 eV": 19, "3 eV": 12, "5 eV": 12}, "plasmonic_quality_−ε1/ε2_at_633_nm": 0.25, "colour_CIELAB": {"L*": 79, "a*": 2, "b*": 6, "C*": 6}, "sunlight_absorbed_by_an_opaque_piece_percent": 38, "daylight_through_a_10_nm_film_percent": 25, "width_of_hyperbolic_range_eV": 0.0, "absorption_of_a_small_sphere_in_water_um2_per_um3": {"400 to 700 nm": 16, "700 to 1350 nm": 4.2}, "mean_interband_ε2_from_800_to_2500_nm": 46}, "ground_state": {"method": "r²SCAN", "program": "dft", "energy_above_hull_meV_per_atom": 41, "magnetic_order": "none"}, "notes_on_the_results": {"notes": ["The free electrons' plasma energy is 4.36 eV (5.6 along a, 4.0 along b and 3.1 along c). The plasmon is given for light polarised along a, where the crystal conducts best. That polarisation's ε₁ first rises through zero at 2.74 eV, but with an ε₂ of 11 that is too damped to count as a plasmon. The lowest zero that is sharp, or has little loss, is the plasmon at 12.43 eV.", "For light polarised along a, the ε₂ of the transitions between bands is already over 1 at 0.3 eV, the lowest energy that is looked at, so no onset is given. A clear window, in which it stays under 1 just above the plasmon, is looked for only where the plasmon lies under 5 eV.", "At 633 nm, by axis, ε is −10 + 16i along a, 0.54 + 22i along b and −5.4 + 22i along c. Depending on the polarisation, it reflects 65% along a, 55% along b and 60% along c, a contrast of 11 points by the unrounded values.", "The absorption of a small sphere of it in water has no strong, clear peak between 0.5 and 5 eV, but rises to 45 μm² per μm³ by 5 eV. The sphere's plasmon needs ε₁ near −3.5 and a small ε₂.", "From 0.52 eV to 0.97 eV, ε₁ is negative for one polarisation and positive for another, and that is the widest of several such stretches. But to count as hyperbolic it has to be larger in size than ε₂ in both, and no such range is 0.05 eV wide. Within that stretch it comes nearest at 0.77 eV, where ε is −48 + 59i along a, −9.5 + 50i along b and 11 + 64i along c."]}, "run_times": {"this_property": ["r²SCAN single point with independent-particle optics (8 atoms, 420 k-points, 210-point k-mesh for the optics, 171 bands, k·p interpolation between the k-points): 3.0 min on 4 vCPUs (AMD EPYC)."]}}